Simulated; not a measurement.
{"material": "amorphous Zn₅₆Sn₄₄ oxide", "family": "amorphous oxide semiconductors", "design": {"base": "Sn", "second": "Zn", "second_percent": 56, "third": null, "third_percent": 0, "fourth": null, "fourth_percent": 0}, "nominal_atomic_percent": {"O": 59.02, "Sn": 18.03, "Zn": 22.95}, "method": "One cell of this glass, which learned potentials quenched from the melt and DFT then relaxed. One cell's values scatter about the glass's. Springs kept the hot anions from pairing. So fast a quench leaves more disorder than a real glass has, and the composition may really crystallise or unmix. VASP then calculated the cells in r²SCAN+rVV10 at one k-point, without spin. A cell counts as relaxed if no force is over 0.15 eV/Å. A learned potential proposes how the ions follow a strain or a field, and directions in which it slides are pinned. That can leave one cell's modulus a fifth too high. The moduli are Voigt's averages, an upper bound. Neighbours are counted within 1.32 times the cation's usual distance to its three nearest anions, and their means are over the cations. The mean bond length averages each kind of bond's median. The formation energy is from the elements' crystals and molecules, whose runs had their own cutoff and k-meshes, with no correction. The electrons' responses are plain r²SCAN's. The spectrum is of independent electrons on a finer mesh, with the empty bands raised by HSE06's shift. Tauc's line is fitted where α is 30,000 to 200,000 per cm, and no gap is given where it ends well below the cells' lowest transitions. The index is at 633 nm, from ε∞ in a finite field, with that spectrum's dispersion.", "check_against_measurements": {"summary": "Against measurements on dense films and bulk glasses of oxides and oxynitrides, this method's mean error, and its root-mean-square error in a change, were: density 1% low and 5% (45 cases); Young's modulus 18% low and 21% (29 cases); index 1% high and 3% (34 cases); dielectric constant κ 3% low and 37% (76 cases); Tauc gap 13% low and 23% (31 cases, and 1 with no value). Over amorphous materials of all sorts, they were 1% high and 2% for 50 bond lengths, and 1% high and 13% for 53 coordination numbers. No formation energy or thermal conductivity was compared.", "properties": {"density": {"bar": "met", "least_change_taken_as_resolved": "12%"}, "Young's modulus": {"bar": "missed, with an error in a change of 21% (23% among films), against a bar of 11% and 64% for predicting no change", "least_change_taken_as_resolved": "26%"}, "refractive index": {"bar": "missed, with an error in a change of 4.1% among films, against a bar of 3.5% and 19% for predicting no change", "least_change_taken_as_resolved": "7%"}, "dielectric constant κ": {"bar": "missed, with an error in a change of 37% (45% among films), against a bar of 15% and 90% for predicting no change", "least_change_taken_as_resolved": "57%"}, "mean bond length": {"bar": "missed, with an error in a change of 2.7% among films, against a bar of 2% and 22% for predicting no change", "least_change_taken_as_resolved": "4%"}, "mean coordination number": {"bar": "missed, with an error in a change of 13% (15% among films), against a bar of 10% and 69% for predicting no change", "least_change_taken_as_resolved": "17%"}}}, "atoms_in_the_cell": {"O": 59, "Sn": 18, "Zn": 23}, "density_g_per_cm3": 6.109, "youngs_modulus_gpa": 111.138, "mean_coordination": 4.976, "mean_bond_length_angstrom": 2.032, "formation_energy_ev_per_atom": -1.675, "bulk_modulus_gpa": 111.442, "shear_modulus_gpa": 41.662, "failures": [], "structure_from_the_learned_potential": {"cubic_cell_side_angstrom": 10.77, "positions_angstrom": {"O": [[2.333, 7.001, 8.514], [8.691, 10.445, 6.744], [3.412, 0.613, 4.829], [1.738, 2.87, 4.758], [3.829, 6.119, 5.942], [2.417, 3.951, 7.126], [0.036, 1.558, 10.549], [10.41, 1.973, 7.317], [8.366, 0.14, 4.092], [0.349, 1.917, 2.477], [5.645, 1.913, 2.301], [10.438, 9.941, 1.855], [7.721, 6.717, 9.327], [5.397, 9.997, 2.877], [8.571, 7.959, 2.243], [9.86, 4.805, 2.252], [7.674, 2.61, 6.511], [2.852, 1.473, 2.115], [0.757, 10.008, 8.13], [7.192, 10.25, 0.95], [8.4, 1.353, 9.087], [1.797, 4.299, 1.195], [8.522, 5.212, 7.184], [0.312, 4.386, 9.101], [6.201, 2.435, 10.367], [3.665, 7.688, 3.531], [7.3, 3.728, 3.571], [6.344, 5.433, 5.661], [8.37, 1.792, 1.612], [5.219, 7.191, 8.305], [5.868, 7.78, 0.166], [10.514, 6.78, 10.498], [8.57, 3.967, 9.541], [5.233, 2.033, 8.14], [5.826, 0.231, 5.77], [1.488, 5.721, 4.603], [10.645, 8.416, 4.861], [3.785, 9.489, 8.143], [7.133, 5.105, 1.058], [4.574, 3.123, 5.407], [2.657, 1.99, 10.024], [1.077, 7.393, 2.115], [9.12, 5.866, 4.628], [7.703, 7.867, 6.587], [6.082, 4.688, 8.605], [1.877, 9.401, 10.42], [2.679, 1.082, 7.401], [9.636, 3.059, 4.74], [4.423, 10.687, 10.458], [2.444, 8.664, 5.71], [9.332, 9.483, 10.098], [4.343, 4.771, 10.733], [2.15, 9.788, 3.277], [4.15, 4.847, 3.487], [6.599, 9.779, 8.744], [0.295, 0.489, 5.154], [10.384, 7.162, 7.789], [6.438, 6.912, 3.104], [5.17, 8.429, 5.705]], "Sn": [[4.396, 1.452, 6.449], [9.229, 1.306, 5.695], [1.666, 1.073, 3.765], [6.027, 5.823, 10.379], [2.577, 0.026, 9.157], [4.044, 9.558, 4.337], [7.075, 0.565, 2.647], [2.955, 4.401, 5.253], [7.057, 2.874, 8.502], [10.013, 2.655, 9.13], [3.596, 7.738, 7.174], [9.547, 5.786, 8.981], [6.812, 9.617, 6.753], [1.616, 7.671, 4.006], [1.523, 2.366, 0.897], [8.049, 4.299, 5.336], [6.776, 6.273, 7.442], [5.121, 6.527, 4.417]], "Zn": [[5.462, 3.254, 3.712], [0.814, 8.173, 9.114], [10.7, 4.834, 4.019], [4.895, 8.9, 9.66], [0.794, 9.699, 6.235], [9.866, 8.253, 0.858], [3.56, 4.827, 1.678], [6.6, 8.423, 1.922], [4.37, 0.512, 1.501], [7.646, 8.6, 9.962], [9.526, 9.267, 3.456], [1.865, 5.23, 8.344], [4.349, 2.951, 9.785], [9.413, 0.312, 0.656], [6.392, 0.485, 10.136], [8.188, 5.995, 2.621], [1.383, 2.356, 6.691], [7.05, 3.225, 1.172], [0.458, 5.717, 1.207], [1.498, 9.314, 1.476], [9.543, 7.18, 6.035], [9.454, 2.941, 2.701], [9.601, 10.45, 8.47]]}}, "structure_relaxed_by_dft": {"cubic_cell_side_angstrom": 10.761, "positions_angstrom": {"O": [[2.333, 7.012, 8.528], [8.688, 10.424, 6.73], [3.407, 0.615, 4.829], [1.73, 2.879, 4.747], [3.826, 6.119, 5.945], [2.399, 3.963, 7.124], [0.037, 1.542, 10.538], [10.391, 1.98, 7.305], [8.347, 0.134, 4.096], [0.342, 1.92, 2.473], [5.634, 1.915, 2.296], [10.439, 9.938, 1.864], [7.722, 6.711, 9.316], [5.391, 9.99, 2.871], [8.562, 7.964, 2.247], [9.851, 4.787, 2.249], [7.663, 2.605, 6.507], [2.851, 1.483, 2.116], [0.753, 10.01, 8.123], [7.188, 10.237, 0.939], [8.385, 1.337, 9.072], [1.805, 4.3, 1.19], [8.52, 5.187, 7.18], [0.312, 4.366, 9.104], [6.197, 2.437, 10.36], [3.657, 7.68, 3.52], [7.294, 3.708, 3.563], [6.34, 5.426, 5.65], [8.355, 1.78, 1.601], [5.219, 7.19, 8.289], [5.863, 7.775, 0.165], [10.504, 6.765, 10.487], [8.559, 3.957, 9.544], [5.233, 2.022, 8.137], [5.83, 0.236, 5.761], [1.492, 5.72, 4.597], [10.639, 8.409, 4.861], [3.787, 9.495, 8.127], [7.147, 5.109, 1.051], [4.568, 3.128, 5.42], [2.65, 1.988, 10.02], [1.062, 7.392, 2.112], [9.113, 5.856, 4.617], [7.703, 7.85, 6.571], [6.079, 4.686, 8.592], [1.877, 9.399, 10.413], [2.677, 1.095, 7.402], [9.631, 3.058, 4.735], [4.417, 10.683, 10.441], [2.444, 8.661, 5.708], [9.339, 9.454, 10.091], [4.348, 4.773, 10.726], [2.147, 9.787, 3.275], [4.143, 4.841, 3.493], [6.601, 9.765, 8.732], [0.288, 0.485, 5.141], [10.387, 7.131, 7.779], [6.424, 6.898, 3.091], [5.178, 8.429, 5.685]], "Sn": [[4.395, 1.447, 6.445], [9.219, 1.303, 5.689], [1.661, 1.076, 3.761], [6.03, 5.824, 10.371], [2.575, 0.033, 9.147], [4.039, 9.553, 4.329], [7.063, 0.564, 2.643], [2.952, 4.404, 5.255], [7.047, 2.874, 8.496], [10.0, 2.641, 9.127], [3.589, 7.735, 7.176], [9.539, 5.769, 8.976], [6.811, 9.603, 6.741], [1.612, 7.666, 4.004], [1.516, 2.37, 0.897], [8.043, 4.291, 5.33], [6.774, 6.262, 7.43], [5.115, 6.526, 4.414]], "Zn": [[5.445, 3.241, 3.715], [0.793, 8.178, 9.114], [10.702, 4.811, 4.019], [4.889, 8.896, 9.658], [0.799, 9.697, 6.23], [9.882, 8.233, 0.878], [3.568, 4.84, 1.68], [6.593, 8.421, 1.92], [4.364, 0.522, 1.487], [7.641, 8.592, 9.962], [9.518, 9.269, 3.461], [1.856, 5.24, 8.352], [4.339, 2.948, 9.781], [9.399, 0.294, 0.653], [6.393, 0.486, 10.112], [8.19, 5.998, 2.625], [1.374, 2.361, 6.686], [7.037, 3.228, 1.181], [0.461, 5.707, 1.208], [1.511, 9.319, 1.474], [9.548, 7.172, 6.022], [9.428, 2.93, 2.694], [9.588, 10.425, 8.462]]}}, "run_times": ["melt and quench on the learned potential PET-MAD-S 1.6, 6 runs (100 atoms): 2,194 to 3,974 s each on 16 vCPUs (AMD EPYC, Intel Xeon).", "r²SCAN+rVV10 relaxation in VASP, 6 runs (100 atoms): 642 to 999 s each on 16 vCPUs (AMD EPYC, Intel Xeon).", "r²SCAN response to a field in VASP, 4 runs (100 atoms): 1,640 to 2,784 s each on 16 vCPUs (AMD EPYC, Intel Xeon).", "r²SCAN+rVV10 force constants in VASP, 4 runs (100 atoms): 1,565 to 1,866 s each on 16 vCPUs (AMD EPYC, Intel Xeon).", "r²SCAN+rVV10 elastic constants in VASP, 6 runs (100 atoms): 2,161 to 3,157 s each on 16 vCPUs (AMD EPYC, Intel Xeon).", "HSE06 levels in VASP, 4 runs (100 atoms): 228 to 518 s each on 16 vCPUs (AMD EPYC, Intel Xeon).", "r²SCAN optical spectrum in VASP, 4 runs (100 atoms): 1,536 to 2,891 s each on 16 vCPUs (AMD EPYC, Intel Xeon)."]}